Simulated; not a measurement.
{"fragment": "Al(CH3CH(CH2)CH3)3", "formula": "AlC12H27", "covered_by": "acac*, 4 in the cell, or 2.0 a nm²", "abbreviations": {"CH3CH(CH2)CH3": "isobutyl, C4H9", "acac": "acetylacetonate, C5H7O2"}, "face": "Al₃Sc(111)", "about": "Part of a network of reactions for the thermal atomic layer deposition of Al3Sc on itself. The slab was cut from the crystal at rev-vdW-DF2's lattice (a = 4.094 Å), and is 7.3 Å thick, with its lowest 50% of atoms held and Al and Sc outermost. In rev-vdW-DF2 it had the lowest surface energy of 9 endings of 5 low-index faces that aren't polar, each in its smallest cell, at chemical potentials midway between those of the film's equilibria with its two neighbouring solids. In rev-vdW-DF2's tests of this slab with Cl, CO and an adatom, a finer k-mesh than the energies' moved an energy of adsorption by up to 0.03 eV (2.3%), a wider cell (where the site was the same) by 0.04 eV (2.8%), and more held layers by 0.11 eV (7.6%), where the percentages are of those energies' mean size.", "method": "Plane-wave PAW DFT in our DFT code. rev-vdW-DF2 made the structures and vibrations, from starts that learned potentials proposed, and r²SCAN+rVV10, optB88-vdW and RPBE are single points on those structures. optB88-vdW is close kin to rev-vdW-DF2, so their agreement shows little. RPBE has no dispersion, so it binds large fragments too weakly, to the slab and to each other. A star marks what is adsorbed. Energies are electronic, with no zero-point energy unless they say so. PET-MAD ran with D3 dispersion. The slab is Al84Sc28, with its lowest 56 atoms held, in a cell of 2.03 nm² by 30 Å, with a dipole correction. Its k-mesh is 2×2 shifted for structures and 2×2 shifted for energies, which are extrapolated from a Gaussian smearing of 0.2 eV. Each energy had a search for lower electronic states. rev-vdW-DF2's also tested for a magnet, and the other methods have spin only where it found one. In a bond or a structure the slab's atoms are marked (s) and the layer's (l), and z is from the slab's highest atom under the layer alone. Atoms count as bonded within 1.22 times the sum of their covalent radii plus 0.1 Å, and hollows of different stacking aren't told apart. Wavenumbers are with the slab held still, so by the reduced mass the stretch of a bond to one of its atoms is too low, by up to about half where that atom is much the lighter. The layer is held still too, so the stretch of a heavy atom's bond to one of its light atoms can be several times too low. The layer's copies are spectators, and whatever the equation names is added to them. Every structure has that same count, which stay whole on the slab but are arranged anew, and its energy is taken against the layer alone, as its own search arranged it, which needn't be the lowest way. What is added can squeeze the spectators into the rest of a small cell, which can cost more than on a wide face at this coverage. Only a metal atom that is added, bare or in a complex, may bond to spectators, and not if one of its ligands is their like. Any other bond to one counts as another species, and so as another step. Whether such a layer would form, or last at a process's temperature, isn't tested here.", "the_layer_alone_in_rev-vdW-DF2": {"copies_by_their_bonds": {"C to 1 Al; O to 1 Al and 1 Sc (×2)": 2, "C to 1 Al; O to 1 Al and 1 Sc; O to 2 Al and 1 Sc": 1, "O to 1 Al and 1 Sc; O to 1 Sc": 1}}, "known_errors": ["Against 9 binding energies of H, O and small molecules on Ru, Rh and Ir, derived from measurements, the mean absolute error was 0.33 eV (29% of the mean size) in rev-vdW-DF2, 0.49 (43%) in r²SCAN+rVV10, 0.33 (29%) in optB88-vdW and 0.29 (25%) in RPBE. In rev-vdW-DF2, all of them were too strong. RPBE's error is mostly that of NH₃ and two alkanes, which it binds too weakly or not at all. In rev-vdW-DF2, 7 differences between them of over 0.2 eV (0.61 on average) were 25% off, and 100% had the right sign. So rev-vdW-DF2 missed our pass mark (0.2 eV and 25%, with differences under 50% off and 85% right in sign). Trends between faces are barely tested. No measured case had a halogen, a precursor or a large ligand, or was on Mo or a compound.", "In all 26 whole reactions that were checked against tabulated enthalpies (of metal halides, carbonyls and RuO₄), all four methods put the way from the gaseous precursor to the film too far uphill, by a mean 1.6 to 1.9 eV a molecule (47% to 57% of the mean size). Their spread doesn't show this error, and how it's shared among the steps is unknown.", "That check is of clean faces. Among spectators only two values were checked, water's binding among O on Ru and CO's barrier to burning among O on Rh (with 0.44 of a layer, against the measured 0.5), and the mean absolute error was 0.18 eV (20% of the mean size) in rev-vdW-DF2, 0.33 (37%) in r²SCAN+rVV10, 0.18 (21%) in optB88-vdW and 0.27 (30%) in RPBE. These are too few for a pass.", "A lower arrangement may exist. A fragment that is no step's reactant has seldom had such a start.", "Of 161 random states and tops on covered faces, a search twice as long from another seed found one lower by over 0.1 eV for 29 (18%), by 1.12 eV at most, and only a higher one for 25. It found one for 1 of the 2 that had none.", "In 14 random cases with no spin in the narrower cells, VASP's r²SCAN+rVV10 gave the saddles' heights over their two ends within 0.008 eV of this program's on average (1.0% of their mean size), and 0.04 eV at worst."], "search": "The learned potential PET-MAD relaxed 56 starts, and then 32 changes to the lowest. The starts brought the free molecule down onto the layer or into a hole in it, or took its poses from the clean face, so a lower form may lie behind a barrier. Some were set aside, as a spectator broke up (3 starts). Another learned potential relaxed the lowest again. DFT relaxed 5 of the proposed structures.", "reaction": "Al(CH3CH(CH2)CH3)3(g) → Al(CH3CH(CH2)CH3)3*", "its_energy_eV": {"covered": {"rev-vdW-DF2": -0.95, "r²SCAN+rVV10": -0.93, "optB88-vdW": -1.29, "signs": "differ, but only by RPBE's"}, "clean": {"rev-vdW-DF2": -1.57, "r²SCAN+rVV10": -1.59, "optB88-vdW": -1.68, "RPBE": 0.37}}, "rise_from_the_clean_face_eV": {"rev-vdW-DF2": 0.62, "r²SCAN+rVV10": 0.66, "optB88-vdW": 0.39, "signs": "agree"}, "entrance": "PET-MAD pressed the molecule through the layer onto the slab and lifted it off in several ways, and DFT relaxed only the highest point of the lowest one or two, with the height of its centre held and springs that keep its bonds from stretching far, which can raise it. A point whose layer then moved by over 0.8 Å is passed over, so the easiest way in may be lower. It lay 6.3 Å from the slab, and at -0.13 eV against the free molecule in rev-vdW-DF2. So no clear barrier over the gas was seen, but the potential may hide one further in. The layer moved by up to 0.3 Å in that relaxation, so a point further in may lie higher.", "in_rev-vdW-DF2": {"bonded": "Al to 2 Al and 1 Sc", "bonded_on_the_clean_face": "Al to 1 Al and 1 Sc; C to 1 Sc; H to 1 Sc", "bonds_to_the_slab_Å": {"Al1–Al(s)": [2.94, 2.94], "Al1–Sc(s)": [3.35]}, "own_bonds_Å": {"Al1–C2": 2.03, "C2–C5": 1.54, "C5–C7": 1.53, "C5–C11": 1.53, "Al1–C15": 2.05, "C15–C18": 1.54, "C18–C20": 1.54, "C18–C24": 1.53, "Al1–C28": 2.03, "C28–C31": 1.56, "C31–C33": 1.53, "C31–C37": 1.53}, "bader_charge_e": -0.39, "bader_charges_e": {"Al1": 1.97, "C2": -0.63, "C5": 0.08, "C7": 0.01, "C11": 0.03, "C15": -0.62, "C18": 0.09, "C20": 0.02, "C24": -0.02, "C28": -0.66, "C31": 0.08, "C33": 0.02, "C37": 0.03}, "work_function_eV": {"the_layer_alone": 3.3, "with_it": 3.46}, "wavenumbers_cm-1": "40 56 63 65 68 76 84 88 97 105 117 133 142 150 163 184 208 221 231 239 247 256 269 299 316 344 350 366 372 382 402 415 422 528 551 592 595 616 645 787 811 812 887 897 905 916 922 931 938 940 942 1001 1007 1012 1028 1046 1050 1127 1133 1135 1147 1151 1154 1179 1187 1187 1286 1293 1295 1302 1306 1318 1326 1335 1341 1349 1353 1358 1370 1382 1386 1411 1412 1429 1432 1434 1439 1441 1441 1445 1447 1453 1464 2773 2827 2829 2841 2852 2871 2883 2895 2911 2915 2917 2923 2928 2935 2939 2947 2955 2965 2976 2980 2986 2986 2991 3002 3004 3005 3013", "to_the_nearest_spectators_Å": ["H39–H(l) 1.97", "H25–H(l) 2.08", "H25–H(l) 2.35"]}, "notes": ["Al(CH3CH(CH2)CH3)3* is bound differently on the clean face (Al to 1 Al and 1 Sc; C to 1 Sc; H to 1 Sc), so the two faces' values are of unlike states."], "run_times": ["a search for a fragment's layers with the learned potential PET-MAD (252 atoms): 11,792 s on 16 vCPUs (AMD EPYC).", "anneals by molecular dynamics, and relaxations with a learned potential, and not DFT (168 atoms): 100 s on one shared H100.", "relaxations with a learned potential, and not DFT, 2 runs (168 to 208 atoms): 2 to 4 s each on one shared H100.", "rev-vdW-DF2 relaxation of a slab in our DFT code, 9 runs (168 to 208 atoms): 286 to 1,122 s each on 16 vCPUs (AMD EPYC, Intel Xeon).", "rev-vdW-DF2 single point on a slab in our DFT code, with a search for lower electronic states, 8 runs (168 to 208 atoms): 98 to 546 s each on 16 vCPUs (AMD EPYC, Intel Xeon).", "a search for a fragment's poses with the learned potential PET-MAD (152 atoms): 2,147 s on 16 vCPUs (Intel Xeon).", "a search for a fragment's poses among spectators with the learned potential PET-MAD (208 atoms): 3,943 s on 16 vCPUs (Intel Xeon).", "r²SCAN+rVV10 single point on a slab in our DFT code, with a search for lower electronic states, 4 runs (168 to 208 atoms): 166 to 384 s each on 16 vCPUs (AMD EPYC, Intel Xeon).", "optB88-vdW single point on a slab in our DFT code, with a search for lower electronic states, 4 runs (168 to 208 atoms): 56 to 151 s each on 16 vCPUs (AMD EPYC, Intel Xeon).", "RPBE single point on a slab in our DFT code, with a search for lower electronic states, 4 runs (168 to 208 atoms): 41 to 120 s each on 16 vCPUs (AMD EPYC, Intel Xeon).", "rev-vdW-DF2 force constants of an adsorbate by finite differences in our DFT code, 7 runs (208 atoms): 966 to 3,533 s each on 16 vCPUs (AMD EPYC, Intel Xeon).", "rev-vdW-DF2 relaxation with a molecule's height held in our DFT code, with the learned potential PET-MAD choosing the steps, 2 runs (208 atoms): 396 to 461 s each on 16 vCPUs (AMD EPYC, Intel Xeon)."]}